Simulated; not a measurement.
{"material": "amorphous Ca₀.₇Si₀.₃O₀.₉₅N₀.₂₄ on GaN", "family": "amorphous insulators on GaN and silicon carbide", "design": {"channel": "GaN", "host": "Ca", "guest": "Si", "share": 0.3, "nitrogen": 0.2}, "what": "one periodic stack of amorphous Ca₀.₇Si₀.₃O₀.₉₅N₀.₂₄ and GaN(0001), with two interfaces", "formula": "Ca40Ga120H18N136O59Si17", "method": "Quenched from the melt with the learned potential PET-MAD, and partly relaxed in r²SCAN with the channel's inner planes held. The barriers use this stack's line-up, HSE06 edges for the channel, and dielectric-dependent PBE0 edges for the vibrating glass. The channel is two mirrored halves, whose backs are capped with hydrogen and face each other across a gap.", "check_against_measurements": {"summary": "Barriers for holes were compared with 18 photoemission values from three groups, mostly of simple oxides on GaN. A change of insulator within one group's values was 0.63 eV off, against 1.03 eV for predicting no change, but among the metal oxides alone it was hardly better than predicting no change. Barriers for electrons failed the same check (1.6 eV off, no better than no change), and oxynitrides, the interface's own dipole and the other properties are unchecked.", "properties": {"barrier for holes": {"bar": "missed, with an error in a change of 0.63 eV, where 0.5 was allowed and predicting no change gives 1.03", "least_change_taken_as_resolved": "0.65 eV"}}, "failed": {"barrier for electrons": "an error in a change of 1.63 eV, against a bar of 0.50 and 1.60 for predicting no change"}}, "known_limit": "Against 12 measured cases on GaN and SiC, ten of this method's conduction edges were within about 0.8 eV, as often high as low. MgO's was about 3 eV too low, and that of an oxide of Al and Ti 1.5 eV too high. So a change in the barrier for electrons between insulators was no better than predicting none.", "caveats": ["By our own rule, a cell is partly crystallised if its cations' strongest Bragg peak is over half a perfect crystal's. Glassy ones have 0.15 to 0.4 of it, and some lie between.", "The hybrid's gaps of these glasses can miss those of real films by about 2 eV either way. Silica's is 9.9 eV against a measured 8.9 (Afanas'ev and Stesmans, 2000), and MgO's barriers on GaN are 2.3 eV for holes and 0.1 for electrons, against a measured 1.2 and 2.8 (Supardan and colleagues, 2019)."], "quench_ps": 13.8, "partly_crystallised": false, "strongest_bragg_peak_of_the_cations": 0.199, "barriers_ev": {"electrons": 1.282, "holes": 0.377}, "r2scan_gap_at_one_k_point_ev": 1.622, "largest_force_left_ev_angstrom": 0.151, "structure_from_learned_potential": {"lattice_angstrom": [[9.567, 5.524, 0.0], [-9.567, 5.524, 0.0], [0.0, 0.0, 49.905]], "sites_fractional": [["Ga", 0.0061, 0.5005, 0.5579], ["Ga", 0.1627, 0.8333, 0.5639], ["Ga", 0.9934, 0.9995, 0.5613], ["Ga", 0.17, 0.3509, 0.5643], ["Ga", 0.318, 0.6452, 0.5642], ["Ga", 0.3197, 0.1629, 0.5637], ["Ga", 0.5027, 0.4979, 0.5544], ["Ga", 0.6615, 0.8276, 0.5597], ["Ga", 0.494, 0.0002, 0.5628], ["Ga", 0.6661, 0.3326, 0.5623], ["Ga", 0.8378, 0.6675, 0.567], ["Ga", 0.8311, 0.1653, 0.5615], ["N", 0.168, 0.6698, 0.549], ["N", 0.3278, 0.0006, 0.5498], ["N", 0.159, 0.1743, 0.5509], ["N", 0.3383, 0.4989, 0.5469], ["N", 0.4881, 0.8241, 0.5516], ["N", 0.4947, 0.3263, 0.5495], ["N", 0.671, 0.6637, 0.5488], ["N", 0.8267, 0.9974, 0.5481], ["N", 0.6632, 0.1647, 0.5491], ["N", 0.8368, 0.5026, 0.5507], ["N", 0.9981, 0.8338, 0.5496], ["N", 0.9984, 0.3318, 0.5484], ["Ga", 0.1681, 0.6688, 0.5099], ["Ga", 0.3322, 0.9998, 0.5108], ["Ga", 0.1658, 0.1682, 0.511], ["Ga", 0.3323, 0.4999, 0.5086], ["Ga", 0.4974, 0.8319, 0.5111], ["Ga", 0.4988, 0.3299, 0.5096], ["Ga", 0.6697, 0.6679, 0.5094], ["Ga", 0.8334, 0.0004, 0.5096], ["Ga", 0.6662, 0.1659, 0.5103], ["Ga", 0.8333, 0.5014, 0.5106], ["Ga", 0.9999, 0.8329, 0.5109], ["Ga", 0.9999, 0.3321, 0.5095], ["N", 0.0, 0.5, 0.4973], ["N", 0.1667, 0.8333, 0.4973], ["N", 0.0, 0.0, 0.4973], ["N", 0.1667, 0.3333, 0.4973], ["N", 0.3333, 0.6667, 0.4973], ["N", 0.3333, 0.1667, 0.4973], ["N", 0.5, 0.5, 0.4973], ["N", 0.6667, 0.8333, 0.4973], ["N", 0.5, 0.0, 0.4973], ["N", 0.6667, 0.3333, 0.4973], ["N", 0.8333, 0.6667, 0.4973], ["N", 0.8333, 0.1667, 0.4973], ["Ga", 0.0, 0.5, 0.4581], ["Ga", 0.1667, 0.8333, 0.4581], ["Ga", 0.0, 0.0, 0.4581], ["Ga", 0.1667, 0.3333, 0.4581], ["Ga", 0.3333, 0.6667, 0.4581], ["Ga", 0.3333, 0.1667, 0.4581], ["Ga", 0.5, 0.5, 0.4581], ["Ga", 0.6667, 0.8333, 0.4581], ["Ga", 0.5, 0.0, 0.4581], ["Ga", 0.6667, 0.3333, 0.4581], ["Ga", 0.8333, 0.6667, 0.4581], ["Ga", 0.8333, 0.1667, 0.4581], ["N", 0.1667, 0.6667, 0.4453], ["N", 0.3333, 1.0, 0.4453], ["N", 0.1667, 0.1667, 0.4453], ["N", 0.3333, 0.5, 0.4453], ["N", 0.5, 0.8333, 0.4453], ["N", 0.5, 0.3333, 0.4453], ["N", 0.6667, 0.6667, 0.4453], ["N", 0.8333, 1.0, 0.4453], ["N", 0.6667, 0.1667, 0.4453], ["N", 0.8333, 0.5, 0.4453], ["N", 0.0, 0.8333, 0.4453], ["N", 1.0, 0.3333, 0.4453], ["Ga", 0.1667, 0.6667, 0.4061], ["Ga", 0.3333, 1.0, 0.4061], ["Ga", 0.1667, 0.1667, 0.4061], ["Ga", 0.3333, 0.5, 0.4061], ["Ga", 0.5, 0.8333, 0.4061], ["Ga", 0.5, 0.3333, 0.4061], ["Ga", 0.6667, 0.6667, 0.4061], ["Ga", 0.8333, 1.0, 0.4061], ["Ga", 0.6667, 0.1667, 0.4061], ["Ga", 0.8333, 0.5, 0.4061], ["Ga", 0.0, 0.8333, 0.4061], ["Ga", 1.0, 0.3333, 0.4061], ["N", 0.0, 0.5, 0.3933], ["N", 0.1667, 0.8333, 0.3933], ["N", 0.0, 0.0, 0.3933], ["N", 0.1667, 0.3333, 0.3933], ["N", 0.3333, 0.6667, 0.3933], ["N", 0.3333, 0.1667, 0.3933], ["N", 0.5, 0.5, 0.3933], ["N", 0.6667, 0.8333, 0.3933], ["N", 0.5, 0.0, 0.3933], ["N", 0.6667, 0.3333, 0.3933], ["N", 0.8333, 0.6667, 0.3933], ["N", 0.8333, 0.1667, 0.3933], ["Ga", 0.0, 0.5, 0.354], ["Ga", 0.1667, 0.8333, 0.354], ["Ga", 0.0, 0.0, 0.354], ["Ga", 0.1667, 0.3333, 0.354], ["Ga", 0.3333, 0.6667, 0.354], ["Ga", 0.3333, 0.1667, 0.354], ["Ga", 0.5, 0.5, 0.354], ["Ga", 0.6667, 0.8333, 0.354], ["Ga", 0.5, 0.0, 0.354], ["Ga", 0.6667, 0.3333, 0.354], ["Ga", 0.8333, 0.6667, 0.354], ["Ga", 0.8333, 0.1667, 0.354], ["N", 0.1667, 0.6667, 0.3412], ["N", 0.3333, 1.0, 0.3412], ["N", 0.1667, 0.1667, 0.3412], ["N", 0.3333, 0.5, 0.3412], ["N", 0.5, 0.8333, 0.3412], ["N", 0.5, 0.3333, 0.3412], ["N", 0.6667, 0.6667, 0.3412], ["N", 0.8333, 1.0, 0.3412], ["N", 0.6667, 0.1667, 0.3412], ["N", 0.8333, 0.5, 0.3412], ["N", 0.0, 0.8333, 0.3412], ["N", 1.0, 0.3333, 0.3412], ["H", 0.3333, 1.0, 0.3208], ["H", 0.1667, 0.1667, 0.3208], ["H", 0.3333, 0.5, 0.3208], ["H", 0.5, 0.8333, 0.3208], ["H", 0.6667, 0.6667, 0.3208], ["H", 0.6667, 0.1667, 0.3208], ["H", 0.8333, 0.5, 0.3208], ["H", 0.0, 0.8333, 0.3208], ["H", 1.0, 0.3333, 0.3208], ["Ga", 0.9991, 0.5028, 0.9962], ["Ga", 0.1737, 0.8395, 0.9976], ["Ga", 0.0005, 0.9992, 0.9989], ["Ga", 0.1668, 0.335, 0.0015], ["Ga", 0.3296, 0.6598, 0.9995], ["Ga", 0.3339, 0.1723, 0.0015], ["Ga", 0.5026, 0.5024, 0.9992], ["Ga", 0.6697, 0.835, 0.0101], ["Ga", 0.5083, 0.9951, 0.9968], ["Ga", 0.6613, 0.3194, 0.998], ["Ga", 0.8348, 0.6659, 0.9996], ["Ga", 0.8378, 0.1699, 0.0011], ["N", 0.1665, 0.6688, 0.0114], ["N", 0.3418, 0.0045, 0.011], ["N", 0.1645, 0.1662, 0.014], ["N", 0.335, 0.4982, 0.0132], ["N", 0.4972, 0.8274, 0.0134], ["N", 0.5031, 0.3364, 0.0126], ["N", 0.669, 0.6665, 0.0141], ["N", 0.8375, 0.0025, 0.0137], ["N", 0.6677, 0.1598, 0.0137], ["N", 0.83, 0.4945, 0.0112], ["N", 0.0041, 0.8345, 0.0121], ["N", 0.0019, 0.3389, 0.0125], ["Ga", 0.1655, 0.6666, 0.0509], ["Ga", 0.3346, 0.0002, 0.0509], ["Ga", 0.1666, 0.1667, 0.0524], ["Ga", 0.334, 0.4999, 0.052], ["Ga", 0.4966, 0.8331, 0.0529], ["Ga", 0.5013, 0.3338, 0.0516], ["Ga", 0.6669, 0.6635, 0.0533], ["Ga", 0.8371, 0.0035, 0.0533], ["Ga", 0.6661, 0.1658, 0.0519], ["Ga", 0.8331, 0.4981, 0.0507], ["Ga", 0.0012, 0.8336, 0.0513], ["Ga", 0.0006, 0.3355, 0.0517], ["N", 0.0, 0.5, 0.0649], ["N", 0.1667, 0.8333, 0.0649], ["N", 0.0, 0.0, 0.0649], ["N", 0.1667, 0.3333, 0.0649], ["N", 0.3333, 0.6667, 0.0649], ["N", 0.3333, 0.1667, 0.0649], ["N", 0.5, 0.5, 0.0649], ["N", 0.6667, 0.8333, 0.0649], ["N", 0.5, 0.0, 0.0649], ["N", 0.6667, 0.3333, 0.0649], ["N", 0.8333, 0.6667, 0.0649], ["N", 0.8333, 0.1667, 0.0649], ["Ga", 0.0, 0.5, 0.1041], ["Ga", 0.1667, 0.8333, 0.1041], ["Ga", 0.0, 0.0, 0.1041], ["Ga", 0.1667, 0.3333, 0.1041], ["Ga", 0.3333, 0.6667, 0.1041], ["Ga", 0.3333, 0.1667, 0.1041], ["Ga", 0.5, 0.5, 0.1041], ["Ga", 0.6667, 0.8333, 0.1041], ["Ga", 0.5, 0.0, 0.1041], ["Ga", 0.6667, 0.3333, 0.1041], ["Ga", 0.8333, 0.6667, 0.1041], ["Ga", 0.8333, 0.1667, 0.1041], ["N", 0.1667, 0.6667, 0.1169], ["N", 0.3333, 1.0, 0.1169], ["N", 0.1667, 0.1667, 0.1169], ["N", 0.3333, 0.5, 0.1169], ["N", 0.5, 0.8333, 0.1169], ["N", 0.5, 0.3333, 0.1169], ["N", 0.6667, 0.6667, 0.1169], ["N", 0.8333, 1.0, 0.1169], ["N", 0.6667, 0.1667, 0.1169], ["N", 0.8333, 0.5, 0.1169], ["N", 0.0, 0.8333, 0.1169], ["N", 1.0, 0.3333, 0.1169], ["Ga", 0.1667, 0.6667, 0.1561], ["Ga", 0.3333, 1.0, 0.1561], ["Ga", 0.1667, 0.1667, 0.1561], ["Ga", 0.3333, 0.5, 0.1561], ["Ga", 0.5, 0.8333, 0.1561], ["Ga", 0.5, 0.3333, 0.1561], ["Ga", 0.6667, 0.6667, 0.1561], ["Ga", 0.8333, 1.0, 0.1561], ["Ga", 0.6667, 0.1667, 0.1561], ["Ga", 0.8333, 0.5, 0.1561], ["Ga", 0.0, 0.8333, 0.1561], ["Ga", 1.0, 0.3333, 0.1561], ["N", 0.0, 0.5, 0.169], ["N", 0.1667, 0.8333, 0.169], ["N", 0.0, 0.0, 0.169], ["N", 0.1667, 0.3333, 0.169], ["N", 0.3333, 0.6667, 0.169], ["N", 0.3333, 0.1667, 0.169], ["N", 0.5, 0.5, 0.169], ["N", 0.6667, 0.8333, 0.169], ["N", 0.5, 0.0, 0.169], ["N", 0.6667, 0.3333, 0.169], ["N", 0.8333, 0.6667, 0.169], ["N", 0.8333, 0.1667, 0.169], ["Ga", 0.0, 0.5, 0.2082], ["Ga", 0.1667, 0.8333, 0.2082], ["Ga", 0.0, 0.0, 0.2082], ["Ga", 0.1667, 0.3333, 0.2082], ["Ga", 0.3333, 0.6667, 0.2082], ["Ga", 0.3333, 0.1667, 0.2082], ["Ga", 0.5, 0.5, 0.2082], ["Ga", 0.6667, 0.8333, 0.2082], ["Ga", 0.5, 0.0, 0.2082], ["Ga", 0.6667, 0.3333, 0.2082], ["Ga", 0.8333, 0.6667, 0.2082], ["Ga", 0.8333, 0.1667, 0.2082], ["N", 0.1667, 0.6667, 0.221], ["N", 0.3333, 1.0, 0.221], ["N", 0.1667, 0.1667, 0.221], ["N", 0.3333, 0.5, 0.221], ["N", 0.5, 0.8333, 0.221], ["N", 0.5, 0.3333, 0.221], ["N", 0.6667, 0.6667, 0.221], ["N", 0.8333, 1.0, 0.221], ["N", 0.6667, 0.1667, 0.221], ["N", 0.8333, 0.5, 0.221], ["N", 0.0, 0.8333, 0.221], ["N", 1.0, 0.3333, 0.221], ["H", 0.3333, 1.0, 0.2414], ["H", 0.1667, 0.1667, 0.2414], ["H", 0.3333, 0.5, 0.2414], ["H", 0.5, 0.8333, 0.2414], ["H", 0.6667, 0.6667, 0.2414], ["H", 0.6667, 0.1667, 0.2414], ["H", 0.8333, 0.5, 0.2414], ["H", 0.0, 0.8333, 0.2414], ["H", 1.0, 0.3333, 0.2414], ["Ca", 0.2009, 0.6887, 0.9396], ["O", 0.8455, 0.1755, 0.5977], ["Ca", 0.6825, 0.4772, 0.9434], ["Si", 0.8315, 0.0855, 0.7995], ["Ca", 0.3589, 0.3222, 0.7264], ["O", 0.8072, 0.7107, 0.8625], ["O", 0.0099, 0.7583, 0.8968], ["O", 0.1562, 0.8189, 0.6002], ["N", 0.175, 0.0789, 0.7251], ["O", 0.5677, 0.7297, 0.7537], ["O", 0.5287, 0.9395, 0.6578], ["Ca", 0.9172, 0.5777, 0.8649], ["O", 0.2048, 0.8773, 0.6569], ["Ca", 0.618, 0.4057, 0.6835], ["N", 0.6629, 0.0755, 0.8642], ["O", 0.3104, 0.6464, 0.6397], ["O", 0.8537, 0.5207, 0.6728], ["Si", 0.3341, 0.6392, 0.8914], ["Ca", 0.9936, 0.8294, 0.9418], ["Si", 0.3404, 0.4721, 0.8409], ["O", 0.1714, 0.3685, 0.8427], ["Ca", 0.2983, 0.0709, 0.6841], ["O", 0.1404, 0.7922, 0.8296], ["N", 0.3837, 0.5069, 0.8086], ["Ca", 0.4433, 0.3104, 0.8123], ["N", 0.6299, 0.2653, 0.9615], ["Ca", 0.1449, 0.2103, 0.8777], ["O", 0.3051, 0.193, 0.9643], ["O", 0.8143, 0.4486, 0.7801], ["O", 0.3414, 0.6512, 0.9632], ["N", 0.7111, 0.1445, 0.9185], ["O", 0.8644, 0.0722, 0.768], ["O", 0.4971, 0.0128, 0.5996], ["N", 0.1022, 0.1096, 0.6702], ["O", 0.1592, 0.3187, 0.9637], ["O", 0.4794, 0.2019, 0.7154], ["N", 0.162, 0.3617, 0.6456], ["O", 0.959, 0.9777, 0.5984], ["O", 0.2879, 0.7566, 0.8906], ["Ca", 0.3903, 0.0737, 0.9433], ["O", 0.3699, 0.3278, 0.6763], ["N", 0.7936, 0.1593, 0.6538], ["Si", 0.2589, 0.9131, 0.8103], ["Si", 0.7776, 0.1925, 0.8874], ["Ca", 0.4855, 0.7401, 0.7956], ["O", 0.8354, 0.1781, 0.9636], ["N", 0.1341, 0.3032, 0.7033], ["O", 0.4859, 0.7078, 0.9074], ["O", 0.2899, 0.1545, 0.6], ["Ca", 0.8175, 0.3305, 0.6216], ["O", 0.439, 0.3042, 0.7677], ["Si", 0.8172, 0.8264, 0.6102], ["Si", 0.5195, 0.6464, 0.7253], ["Ca", 0.7576, 0.9348, 0.6786], ["O", 0.1036, 0.403, 0.7529], ["O", 0.643, 0.3217, 0.8235], ["N", 0.5461, 0.9792, 0.9595], ["O", 0.3807, 0.8778, 0.8004], ["Ca", 0.6704, 0.4898, 0.756], ["O", 0.3883, 0.0673, 0.8975], ["Si", 0.6359, 0.1052, 0.6688], ["Si", 0.6791, 0.1479, 0.9514], ["O", 0.9036, 0.6965, 0.7508], ["Ca", 0.3603, 0.0815, 0.7565], ["Ca", 0.9899, 0.931, 0.7531], ["Ca", 0.5449, 0.2722, 0.8791], ["Ca", 0.4835, 0.1959, 0.6184], ["O", 0.5614, 0.7652, 0.7023], ["O", 0.0125, 0.5155, 0.9592], ["O", 0.5766, 0.5384, 0.7195], ["Ca", 0.9709, 0.378, 0.6743], ["Si", 0.1696, 0.4481, 0.723], ["N", 0.6517, 0.0919, 0.7025], ["Ca", 0.5722, 0.0718, 0.8229], ["Si", 0.1531, 0.1707, 0.9537], ["O", 0.8245, 0.6752, 0.9637], ["O", 0.8201, 0.8404, 0.9074], ["O", 0.747, 0.3632, 0.7241], ["Si", 0.6195, 0.1942, 0.7229], ["O", 0.8156, 0.8823, 0.6403], ["O", 0.5246, 0.5327, 0.963], ["N", 0.0072, 0.0241, 0.9616], ["Ca", 0.3661, 0.7378, 0.6804], ["Ca", 0.1335, 0.9803, 0.6244], ["O", 0.4135, 0.3891, 0.8556], ["N", 0.8134, 0.2304, 0.8032], ["Ca", 0.0102, 0.3557, 0.9333], ["Ca", 0.3306, 0.8449, 0.6253], ["Ca", 0.984, 0.6695, 0.6382], ["O", 0.1176, 0.5438, 0.7072], ["O", 0.5516, 0.4364, 0.9071], ["Ca", 0.3612, 0.4302, 0.9326], ["O", 0.0355, 0.4989, 0.6319], ["N", 0.2054, 0.4968, 0.5918], ["Ca", 0.9746, 0.1446, 0.6307], ["O", 0.345, 0.064, 0.8263], ["O", 0.3441, 0.5432, 0.7246], ["Ca", 0.5533, 0.7523, 0.9509], ["O", 0.8106, 0.3568, 0.8799], ["Si", 0.7914, 0.3698, 0.8088], ["N", 0.8413, 0.6922, 0.6044], ["N", 0.9321, 0.1892, 0.8861], ["Ca", 0.938, 0.596, 0.7139], ["O", 0.9264, 0.4894, 0.8257], ["O", 0.9031, 0.0105, 0.714], ["O", 0.6918, 0.9433, 0.8103], ["Ca", 0.6629, 0.9853, 0.6188], ["Ca", 0.8175, 0.9851, 0.854], ["Ca", 0.6818, 0.9615, 0.738], ["O", 0.6639, 0.3481, 0.5981], ["Ca", 0.8724, 0.0477, 0.9257], ["Ca", 0.0003, 0.6717, 0.791], ["O", 0.2199, 0.5018, 0.9074], ["Ca", 0.1582, 0.3404, 0.7945], ["Si", 0.1862, 0.5009, 0.6267], ["O", 0.9651, 0.1207, 0.8187], ["Si", 0.068, 0.1101, 0.705], ["Ca", 0.5886, 0.6054, 0.8811], ["Si", 0.916, 0.8234, 0.8845], ["Si", 0.2087, 0.2918, 0.6705], ["Ca", 0.217, 0.9139, 0.8708], ["O", 0.6769, 0.8184, 0.5962], ["O", 0.5627, 0.1999, 0.6602], ["O", 0.1692, 0.1982, 0.9216], ["O", 0.3824, 0.6092, 0.8615], ["Ca", 0.9533, 0.3111, 0.8456], ["O", 0.1948, 0.8637, 0.9603], ["O", 0.6058, 0.1244, 0.7526], ["O", 0.1738, 0.9187, 0.7831], ["Ca", 0.858, 0.2889, 0.7574], ["O", 0.0249, 0.9711, 0.8705], ["Ca", 0.5123, 0.9531, 0.8987]]}, "structure_after_r2scan": {"lattice_angstrom": [[9.567, 5.524, 0.0], [-9.567, 5.524, 0.0], [0.0, 0.0, 49.905]], "sites_fractional": [["Ga", 0.0169, 0.5026, 0.5616], ["Ga", 0.1649, 0.8356, 0.5641], ["Ga", 0.9949, 0.0013, 0.5612], ["Ga", 0.1688, 0.351, 0.5636], ["Ga", 0.319, 0.6504, 0.5636], ["Ga", 0.3226, 0.1654, 0.5637], ["Ga", 0.505, 0.4998, 0.5549], ["Ga", 0.6636, 0.8301, 0.5602], ["Ga", 0.4969, 0.0049, 0.5635], ["Ga", 0.6706, 0.3365, 0.5626], ["Ga", 0.8408, 0.6696, 0.5676], ["Ga", 0.8333, 0.1681, 0.5617], ["N", 0.1697, 0.6734, 0.5487], ["N", 0.3304, 0.0031, 0.55], ["N", 0.1611, 0.1754, 0.5507], ["N", 0.3397, 0.501, 0.5476], ["N", 0.491, 0.8279, 0.5519], ["N", 0.4975, 0.3289, 0.5495], ["N", 0.6728, 0.666, 0.5492], ["N", 0.8282, 0.9994, 0.5482], ["N", 0.6654, 0.1674, 0.5492], ["N", 0.844, 0.5055, 0.5517], ["N", 0.0001, 0.8361, 0.5498], ["N", 0.9994, 0.3329, 0.548], ["Ga", 0.1669, 0.6684, 0.5101], ["Ga", 0.3324, 0.9998, 0.511], ["Ga", 0.1659, 0.1683, 0.511], ["Ga", 0.3326, 0.5001, 0.5089], ["Ga", 0.4975, 0.8326, 0.5113], ["Ga", 0.4993, 0.3301, 0.5098], ["Ga", 0.6702, 0.6683, 0.5098], ["Ga", 0.8335, 0.0009, 0.5098], ["Ga", 0.6664, 0.1664, 0.5105], ["Ga", 0.8358, 0.5021, 0.5115], ["Ga", 0.0001, 0.833, 0.5111], ["Ga", 0.9996, 0.333, 0.5097], ["N", 0.0, 0.5, 0.4973], ["N", 0.1667, 0.8333, 0.4973], ["N", 0.0, 0.0, 0.4973], ["N", 0.1667, 0.3333, 0.4973], ["N", 0.3333, 0.6667, 0.4973], ["N", 0.3333, 0.1667, 0.4973], ["N", 0.5, 0.5, 0.4973], ["N", 0.6667, 0.8333, 0.4973], ["N", 0.5, 0.0, 0.4973], ["N", 0.6667, 0.3333, 0.4973], ["N", 0.8333, 0.6667, 0.4973], ["N", 0.8333, 0.1667, 0.4973], ["Ga", 0.0, 0.5, 0.4581], ["Ga", 0.1667, 0.8333, 0.4581], ["Ga", 0.0, 0.0, 0.4581], ["Ga", 0.1667, 0.3333, 0.4581], ["Ga", 0.3333, 0.6667, 0.4581], ["Ga", 0.3333, 0.1667, 0.4581], ["Ga", 0.5, 0.5, 0.4581], ["Ga", 0.6667, 0.8333, 0.4581], ["Ga", 0.5, 0.0, 0.4581], ["Ga", 0.6667, 0.3333, 0.4581], ["Ga", 0.8333, 0.6667, 0.4581], ["Ga", 0.8333, 0.1667, 0.4581], ["N", 0.1667, 0.6667, 0.4453], ["N", 0.3333, 1.0, 0.4453], ["N", 0.1667, 0.1667, 0.4453], ["N", 0.3333, 0.5, 0.4453], ["N", 0.5, 0.8333, 0.4453], ["N", 0.5, 0.3333, 0.4453], ["N", 0.6667, 0.6667, 0.4453], ["N", 0.8333, 1.0, 0.4453], ["N", 0.6667, 0.1667, 0.4453], ["N", 0.8333, 0.5, 0.4453], ["N", 0.0, 0.8333, 0.4453], ["N", 1.0, 0.3333, 0.4453], ["Ga", 0.1667, 0.6667, 0.4061], ["Ga", 0.3333, 1.0, 0.4061], ["Ga", 0.1667, 0.1667, 0.4061], ["Ga", 0.3333, 0.5, 0.4061], ["Ga", 0.5, 0.8333, 0.4061], ["Ga", 0.5, 0.3333, 0.4061], ["Ga", 0.6667, 0.6667, 0.4061], ["Ga", 0.8333, 1.0, 0.4061], ["Ga", 0.6667, 0.1667, 0.4061], ["Ga", 0.8333, 0.5, 0.4061], ["Ga", 0.0, 0.8333, 0.4061], ["Ga", 1.0, 0.3333, 0.4061], ["N", 0.0, 0.5, 0.3933], ["N", 0.1667, 0.8333, 0.3933], ["N", 0.0, 0.0, 0.3933], ["N", 0.1667, 0.3333, 0.3933], ["N", 0.3333, 0.6667, 0.3933], ["N", 0.3333, 0.1667, 0.3933], ["N", 0.5, 0.5, 0.3933], ["N", 0.6667, 0.8333, 0.3933], ["N", 0.5, 0.0, 0.3933], ["N", 0.6667, 0.3333, 0.3933], ["N", 0.8333, 0.6667, 0.3933], ["N", 0.8333, 0.1667, 0.3933], ["Ga", 0.0, 0.5, 0.354], ["Ga", 0.1667, 0.8333, 0.354], ["Ga", 0.0, 0.0, 0.354], ["Ga", 0.1667, 0.3333, 0.354], ["Ga", 0.3333, 0.6667, 0.354], ["Ga", 0.3333, 0.1667, 0.354], ["Ga", 0.5, 0.5, 0.354], ["Ga", 0.6667, 0.8333, 0.354], ["Ga", 0.5, 0.0, 0.354], ["Ga", 0.6667, 0.3333, 0.354], ["Ga", 0.8333, 0.6667, 0.354], ["Ga", 0.8333, 0.1667, 0.354], ["N", 0.1667, 0.6667, 0.3412], ["N", 0.3333, 1.0, 0.3412], ["N", 0.1667, 0.1667, 0.3412], ["N", 0.3333, 0.5, 0.3412], ["N", 0.5, 0.8333, 0.3412], ["N", 0.5, 0.3333, 0.3412], ["N", 0.6667, 0.6667, 0.3412], ["N", 0.8333, 1.0, 0.3412], ["N", 0.6667, 0.1667, 0.3412], ["N", 0.8333, 0.5, 0.3412], ["N", 0.0, 0.8333, 0.3412], ["N", 1.0, 0.3333, 0.3412], ["H", 0.3333, 1.0, 0.3208], ["H", 0.1667, 0.1667, 0.3208], ["H", 0.3333, 0.5, 0.3208], ["H", 0.5, 0.8333, 0.3208], ["H", 0.6667, 0.6667, 0.3208], ["H", 0.6667, 0.1667, 0.3208], ["H", 0.8333, 0.5, 0.3208], ["H", 0.0, 0.8333, 0.3208], ["H", 1.0, 0.3333, 0.3208], ["Ga", 0.998, 0.5013, 0.9967], ["Ga", 0.1709, 0.838, 0.9978], ["Ga", 0.0005, 0.998, 0.9988], ["Ga", 0.1634, 0.3311, 0.0029], ["Ga", 0.3291, 0.6589, 0.9998], ["Ga", 0.3325, 0.171, 0.0016], ["Ga", 0.5009, 0.5007, 0.9983], ["Ga", 0.6688, 0.8339, 0.0101], ["Ga", 0.5052, 0.9935, 0.997], ["Ga", 0.6618, 0.3181, 0.9965], ["Ga", 0.832, 0.6617, 0.9996], ["Ga", 0.8362, 0.1688, 0.0006], ["N", 0.1662, 0.6681, 0.0115], ["N", 0.3396, 0.0031, 0.0112], ["N", 0.1637, 0.1636, 0.0145], ["N", 0.334, 0.4966, 0.0132], ["N", 0.4962, 0.8266, 0.0135], ["N", 0.5037, 0.3357, 0.0118], ["N", 0.6666, 0.6646, 0.0137], ["N", 0.8369, 0.0019, 0.0134], ["N", 0.6661, 0.1593, 0.0133], ["N", 0.8286, 0.4919, 0.0114], ["N", 0.0012, 0.8315, 0.012], ["N", 0.9993, 0.3371, 0.0129], ["Ga", 0.1654, 0.6666, 0.0509], ["Ga", 0.3342, 0.0001, 0.051], ["Ga", 0.1664, 0.1661, 0.0527], ["Ga", 0.3342, 0.4999, 0.052], ["Ga", 0.4963, 0.8331, 0.0528], ["Ga", 0.5017, 0.3341, 0.0512], ["Ga", 0.6667, 0.6631, 0.053], ["Ga", 0.8372, 0.0037, 0.053], ["Ga", 0.6659, 0.1662, 0.0516], ["Ga", 0.8326, 0.4975, 0.0506], ["Ga", 0.0008, 0.8331, 0.0512], ["Ga", 0.9997, 0.3351, 0.0519], ["N", 0.0, 0.5, 0.0649], ["N", 0.1667, 0.8333, 0.0649], ["N", 0.0, 0.0, 0.0649], ["N", 0.1667, 0.3333, 0.0649], ["N", 0.3333, 0.6667, 0.0649], ["N", 0.3333, 0.1667, 0.0649], ["N", 0.5, 0.5, 0.0649], ["N", 0.6667, 0.8333, 0.0649], ["N", 0.5, 0.0, 0.0649], ["N", 0.6667, 0.3333, 0.0649], ["N", 0.8333, 0.6667, 0.0649], ["N", 0.8333, 0.1667, 0.0649], ["Ga", 0.0, 0.5, 0.1041], ["Ga", 0.1667, 0.8333, 0.1041], ["Ga", 0.0, 0.0, 0.1041], ["Ga", 0.1667, 0.3333, 0.1041], ["Ga", 0.3333, 0.6667, 0.1041], ["Ga", 0.3333, 0.1667, 0.1041], ["Ga", 0.5, 0.5, 0.1041], ["Ga", 0.6667, 0.8333, 0.1041], ["Ga", 0.5, 0.0, 0.1041], ["Ga", 0.6667, 0.3333, 0.1041], ["Ga", 0.8333, 0.6667, 0.1041], ["Ga", 0.8333, 0.1667, 0.1041], ["N", 0.1667, 0.6667, 0.1169], ["N", 0.3333, 1.0, 0.1169], ["N", 0.1667, 0.1667, 0.1169], ["N", 0.3333, 0.5, 0.1169], ["N", 0.5, 0.8333, 0.1169], ["N", 0.5, 0.3333, 0.1169], ["N", 0.6667, 0.6667, 0.1169], ["N", 0.8333, 1.0, 0.1169], ["N", 0.6667, 0.1667, 0.1169], ["N", 0.8333, 0.5, 0.1169], ["N", 0.0, 0.8333, 0.1169], ["N", 1.0, 0.3333, 0.1169], ["Ga", 0.1667, 0.6667, 0.1561], ["Ga", 0.3333, 1.0, 0.1561], ["Ga", 0.1667, 0.1667, 0.1561], ["Ga", 0.3333, 0.5, 0.1561], ["Ga", 0.5, 0.8333, 0.1561], ["Ga", 0.5, 0.3333, 0.1561], ["Ga", 0.6667, 0.6667, 0.1561], ["Ga", 0.8333, 1.0, 0.1561], ["Ga", 0.6667, 0.1667, 0.1561], ["Ga", 0.8333, 0.5, 0.1561], ["Ga", 0.0, 0.8333, 0.1561], ["Ga", 1.0, 0.3333, 0.1561], ["N", 0.0, 0.5, 0.169], ["N", 0.1667, 0.8333, 0.169], ["N", 0.0, 0.0, 0.169], ["N", 0.1667, 0.3333, 0.169], ["N", 0.3333, 0.6667, 0.169], ["N", 0.3333, 0.1667, 0.169], ["N", 0.5, 0.5, 0.169], ["N", 0.6667, 0.8333, 0.169], ["N", 0.5, 0.0, 0.169], ["N", 0.6667, 0.3333, 0.169], ["N", 0.8333, 0.6667, 0.169], ["N", 0.8333, 0.1667, 0.169], ["Ga", 0.0, 0.5, 0.2082], ["Ga", 0.1667, 0.8333, 0.2082], ["Ga", 0.0, 0.0, 0.2082], ["Ga", 0.1667, 0.3333, 0.2082], ["Ga", 0.3333, 0.6667, 0.2082], ["Ga", 0.3333, 0.1667, 0.2082], ["Ga", 0.5, 0.5, 0.2082], ["Ga", 0.6667, 0.8333, 0.2082], ["Ga", 0.5, 0.0, 0.2082], ["Ga", 0.6667, 0.3333, 0.2082], ["Ga", 0.8333, 0.6667, 0.2082], ["Ga", 0.8333, 0.1667, 0.2082], ["N", 0.1667, 0.6667, 0.221], ["N", 0.3333, 1.0, 0.221], ["N", 0.1667, 0.1667, 0.221], ["N", 0.3333, 0.5, 0.221], ["N", 0.5, 0.8333, 0.221], ["N", 0.5, 0.3333, 0.221], ["N", 0.6667, 0.6667, 0.221], ["N", 0.8333, 1.0, 0.221], ["N", 0.6667, 0.1667, 0.221], ["N", 0.8333, 0.5, 0.221], ["N", 0.0, 0.8333, 0.221], ["N", 1.0, 0.3333, 0.221], ["H", 0.3333, 1.0, 0.2414], ["H", 0.1667, 0.1667, 0.2414], ["H", 0.3333, 0.5, 0.2414], ["H", 0.5, 0.8333, 0.2414], ["H", 0.6667, 0.6667, 0.2414], ["H", 0.6667, 0.1667, 0.2414], ["H", 0.8333, 0.5, 0.2414], ["H", 0.0, 0.8333, 0.2414], ["H", 1.0, 0.3333, 0.2414], ["Ca", 0.1954, 0.6872, 0.9401], ["O", 0.8474, 0.1827, 0.5979], ["Ca", 0.6668, 0.4734, 0.9411], ["Si", 0.8569, 0.1173, 0.7988], ["Ca", 0.3818, 0.3509, 0.7257], ["O", 0.7866, 0.74, 0.8618], ["O", 0.9766, 0.7352, 0.8961], ["O", 0.1611, 0.8251, 0.6005], ["N", 0.2012, 0.108, 0.7255], ["O", 0.5879, 0.75, 0.7534], ["O", 0.5338, 0.9544, 0.6596], ["Ca", 0.8293, 0.5401, 0.87], ["O", 0.2091, 0.8965, 0.657], ["Ca", 0.6333, 0.426, 0.6831], ["N", 0.6467, 0.081, 0.8634], ["O", 0.3126, 0.6574, 0.638], ["O", 0.8671, 0.5379, 0.6735], ["Si", 0.3106, 0.6276, 0.8917], ["Ca", 0.981, 0.8183, 0.9417], ["Si", 0.339, 0.4699, 0.8409], ["O", 0.1738, 0.3545, 0.8417], ["Ca", 0.3128, 0.0899, 0.685], ["O", 0.1728, 0.8494, 0.8284], ["N", 0.393, 0.5189, 0.8097], ["Ca", 0.4828, 0.3533, 0.8105], ["N", 0.637, 0.2667, 0.9593], ["Ca", 0.1487, 0.2034, 0.8775], ["O", 0.3045, 0.1899, 0.9647], ["O", 0.8219, 0.4754, 0.7861], ["O", 0.3393, 0.6484, 0.9633], ["N", 0.7103, 0.1245, 0.9179], ["O", 0.8874, 0.128, 0.7667], ["O", 0.5029, 0.0234, 0.6003], ["N", 0.1112, 0.1262, 0.6712], ["O", 0.1502, 0.3101, 0.9659], ["O", 0.5065, 0.2331, 0.7152], ["N", 0.1707, 0.3745, 0.6451], ["O", 0.9621, 0.9847, 0.5982], ["O", 0.2807, 0.7559, 0.8921], ["Ca", 0.3817, 0.0675, 0.9426], ["O", 0.3821, 0.3424, 0.675], ["N", 0.8041, 0.1663, 0.6542], ["Si", 0.2872, 0.9438, 0.806], ["Si", 0.7744, 0.1778, 0.886], ["Ca", 0.4971, 0.7526, 0.7949], ["O", 0.8302, 0.1717, 0.9634], ["N", 0.1528, 0.3249, 0.7036], ["O", 0.4538, 0.6736, 0.9097], ["O", 0.2939, 0.161, 0.5999], ["Ca", 0.8159, 0.3347, 0.6228], ["O", 0.4713, 0.3475, 0.7664], ["Si", 0.8214, 0.8337, 0.6105], ["Si", 0.5431, 0.6719, 0.7247], ["Ca", 0.788, 0.9607, 0.6798], ["O", 0.1277, 0.4339, 0.7527], ["O", 0.6711, 0.3496, 0.8309], ["N", 0.5376, 0.9749, 0.9598], ["O", 0.3987, 0.8891, 0.8003], ["Ca", 0.6981, 0.5214, 0.7553], ["O", 0.3755, 0.061, 0.8968], ["Si", 0.6491, 0.1193, 0.6698], ["Si", 0.6739, 0.1373, 0.9505], ["O", 0.9256, 0.7149, 0.7515], ["Ca", 0.391, 0.122, 0.7583], ["Ca", 0.0214, 0.9495, 0.7532], ["Ca", 0.5413, 0.2557, 0.875], ["Ca", 0.4864, 0.2104, 0.6197], ["O", 0.5871, 0.7921, 0.702], ["O", 0.0112, 0.5159, 0.96], ["O", 0.5982, 0.5629, 0.7183], ["Ca", 0.9779, 0.3886, 0.6757], ["Si", 0.1899, 0.4725, 0.7226], ["N", 0.6747, 0.1196, 0.7035], ["Ca", 0.5924, 0.0928, 0.8197], ["Si", 0.1537, 0.1705, 0.9539], ["O", 0.8146, 0.6619, 0.9638], ["O", 0.8129, 0.8368, 0.9111], ["O", 0.7748, 0.3922, 0.7257], ["Si", 0.6449, 0.2237, 0.7237], ["O", 0.8248, 0.8923, 0.6405], ["O", 0.5144, 0.5299, 0.9617], ["N", 0.0099, 0.02, 0.9614], ["Ca", 0.3838, 0.7379, 0.6802], ["Ca", 0.1358, 0.9891, 0.6246], ["O", 0.4166, 0.3944, 0.8569], ["N", 0.8547, 0.2691, 0.8083], ["Ca", 0.9532, 0.3585, 0.929], ["Ca", 0.3363, 0.8609, 0.6268], ["Ca", 0.9909, 0.6804, 0.6388], ["O", 0.1387, 0.5665, 0.7058], ["O", 0.637, 0.4628, 0.8968], ["Ca", 0.318, 0.4573, 0.9387], ["O", 0.0345, 0.5044, 0.6329], ["N", 0.1862, 0.5, 0.5905], ["Ca", 0.9829, 0.1579, 0.6303], ["O", 0.388, 0.1123, 0.812], ["O", 0.3664, 0.5719, 0.7224], ["Ca", 0.5582, 0.7611, 0.9498], ["O", 0.831, 0.3521, 0.8856], ["Si", 0.8178, 0.3999, 0.8145], ["N", 0.8434, 0.6977, 0.6049], ["N", 0.9255, 0.1714, 0.8824], ["Ca", 0.9618, 0.6214, 0.7137], ["O", 0.944, 0.5256, 0.8321], ["O", 0.9255, 0.0295, 0.7161], ["O", 0.7098, 0.9749, 0.8069], ["Ca", 0.6676, 0.9925, 0.6201], ["Ca", 0.8323, 0.9907, 0.8495], ["Ca", 0.7058, 0.9919, 0.7394], ["O", 0.6655, 0.3537, 0.5983], ["Ca", 0.8888, 0.056, 0.9245], ["Ca", 0.0157, 0.7014, 0.7943], ["O", 0.1807, 0.4954, 0.9065], ["Ca", 0.1635, 0.3405, 0.7939], ["Si", 0.1848, 0.5098, 0.6264], ["O", 0.9848, 0.1149, 0.8141], ["Si", 0.0884, 0.1337, 0.7062], ["Ca", 0.5735, 0.6026, 0.8804], ["Si", 0.8988, 0.8216, 0.8859], ["Si", 0.2199, 0.3074, 0.6702], ["Ca", 0.1912, 0.8876, 0.8727], ["O", 0.6804, 0.826, 0.5969], ["O", 0.5836, 0.2194, 0.6599], ["O", 0.1714, 0.2087, 0.9222], ["O", 0.3592, 0.5988, 0.8623], ["Ca", 0.9923, 0.3663, 0.8532], ["O", 0.188, 0.8598, 0.9605], ["O", 0.6293, 0.158, 0.754], ["O", 0.1941, 0.9273, 0.7788], ["Ca", 0.8804, 0.3309, 0.7605], ["O", 0.0244, 0.9682, 0.8743], ["Ca", 0.5027, 0.9508, 0.8967]]}, "definitions": "The barrier for holes is the channel's valence edge less the insulator's, and that for electrons is the insulator's conduction edge less the channel's. By our own rule, the glass's valence edge passes over one filled level for every 20 anions, which in oxides usually puts it 0.2 to 0.7 eV under the highest, and with nitrogen can put it further. Its conduction edge passes over up to as many empty levels that are spread over fewer than ten atoms.", "run_times": ["r²SCAN and HSE06 on the channel's crystal (4 atoms): 11 s on 16 vCPUs (Intel Xeon).", "melt, quench and vibrations of the glass with PET-MAD, 6 runs (116 atoms): 1,782 to 2,125 s each on 4 vCPUs (AMD EPYC).", "r²SCAN relaxation of the glass in the DFT code, 6 runs (116 atoms): 128 to 1,029 s each on 16 vCPUs (AMD EPYC, Intel Xeon).", "levels of the glass in the DFT code, once with HSE06 and twice with dielectric-dependent PBE0, 6 runs (116 atoms): 261 to 667 s each on 16 vCPUs (AMD EPYC, Intel Xeon).", "melt and quench of the insulator on the channel with PET-MAD, 10 runs (300 atoms): 845 to 1,968 s each on 16 vCPUs (AMD EPYC, Intel Xeon).", "r²SCAN relaxation of the stack in the DFT code, 10 runs (390 atoms): 412 to 1,618 s each on 16 vCPUs (AMD EPYC, Intel Xeon)."]}